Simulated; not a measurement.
{"formula": "LiNiU2S5", "space_group": "Cmc2_1", "property": "electric field gradients and quadrupole couplings", "method": {"name": "r²SCAN", "program": "our DFT code", "known_error": "In our tests on 74 crystals, none a known magnet or with a U, 83 quadrupole couplings lay typically 10% from the measured ones, but small ones can be far off, and in four salts with nearly degenerate d orbitals Fe's Mössbauer splittings were mostly 1.6 to 3 times too large."}, "notes": ["The gradients are for atoms at rest. Vzz is the tensor's principal value of largest size. A coupling is the size of eQVzz/h, for the isotope's tabulated quadrupole moment Q (Stone, IAEA, INDC(NDS)-0833, 2021). A site's number counts its element's sites in the structure's order.", "Spin–orbit coupling is left out, which can move the gradients at and beside U. In our tests it moved some heavy elements' by next to nothing, and Bi's in Bi₂Se₃ by over half.", "The gradient at Ni is less sure than the known error says. In our repeats of gradients over 0.3 × 10²¹ V/m² that passed our other checks, our DFT code's and VASP's sizes differed by over a quarter at 17 of 48 sites of Ni and 12 of 44 of Ir, against 4% of all others.", "The gradients are those of the magnetic state, whose order, uneven filling of the orbitals or slight distortion can give a site a gradient or an asymmetry that the structure's symmetry forbids. Where it makes a site's atoms differ, the largest is given. An NQR line leaves out the hyperfine field of that order, which would split it.", "The remaining notes are on the crystal's structure and ground state.", "A partly filled 5f shell has several states in r²SCAN, and a calculation can end in one that is up to 0.1 eV per atom above the lowest, with another gap and another ranking of the magnetic orders.", "The ground state's moments on uranium are the spins alone, without the orbital moments that spin–orbit coupling brings. The real moments on uranium, and their order, may be quite different, or they may vanish.", "r²SCAN puts the filled 5f levels of uranium too high and the empty ones too low, which can close a gap.", "Without a U, r²SCAN can turn an insulating sulfide or selenide with moments into a metal, as r²SCAN did GaV₄S₈ in our tests, though most such metals had no gap in HSE06 either.", "r²SCAN can give a metal moments that are too large, or that the real one lacks, and can choose the wrong order."], "caution": "Some of these results are doubtful; see the notes after them.", "structure": {"cell": {"a": 3.809, "b": 15.851, "c": 11.29}, "sites": [["Li", "4a", 0, 0.1771, 0], ["Ni", "4a", 0, 0.4487, 0.39], ["U", "4a", 0, 0.1226, 0.3108], ["U", "4a", 0, 0.1252, 0.6666], ["S", "4a", 0, 0.0115, 0.9718], ["S", "4a", 0, 0.3065, 0.6578], ["S", "4a", 0, 0.315, 0.3254], ["S", "4a", 0, 0.3347, 0.9886], ["S", "4a", 0, 0.4952, 0.7132]], "relaxed_in": "r²SCAN", "starting_structure": "a calculated one from the Alexandria database"}, "values": {"sites": {"Li": {"Vzz_1e21_V_per_m2": -0.04}, "Ni": {"Vzz_1e21_V_per_m2": 5.46, "asymmetry": 0.56, "isotope": "61Ni", "quadrupole_coupling_size_MHz": 21.4, "highest_NQR_line_MHz": 11.2}, "U1": {"Vzz_1e21_V_per_m2": null}, "U2": {"Vzz_1e21_V_per_m2": null}, "S1": {"Vzz_1e21_V_per_m2": -3.83, "asymmetry": 0.3, "isotope": "33S", "quadrupole_coupling_size_MHz": 6.42, "highest_NQR_line_MHz": 3.26}, "S2": {"Vzz_1e21_V_per_m2": 1.63, "asymmetry": 0.33, "isotope": "33S", "quadrupole_coupling_size_MHz": 2.73, "highest_NQR_line_MHz": 1.39}, "S3": {"Vzz_1e21_V_per_m2": 4.66, "asymmetry": 0.2, "isotope": "33S", "quadrupole_coupling_size_MHz": 7.81, "highest_NQR_line_MHz": 3.93}, "S4": {"Vzz_1e21_V_per_m2": -4.4, "asymmetry": 0.05, "isotope": "33S", "quadrupole_coupling_size_MHz": 7.39, "highest_NQR_line_MHz": 3.7}, "S5": {"Vzz_1e21_V_per_m2": 1.44, "asymmetry": 0.8, "isotope": "33S", "quadrupole_coupling_size_MHz": 2.42, "highest_NQR_line_MHz": 1.33}}}, "ground_state": {"method": "r²SCAN", "program": "our DFT code", "energy_above_hull_meV_per_atom": 37, "magnetic_order": "antiferromagnetic", "kind_of_order_is_decided_in_this_method": false}, "notes_on_the_results": {"notes": ["In 10²¹ V/m², Vzz comes out as +19.6 (asymmetry 0.27) at U1 and +13.8 (asymmetry 0.04) at U2. That isn't given as a value, since the f shell may be partly filled, and this calculation can't be relied on for which of its orbitals are filled.", "At Ni, S1, S2, S3, S4 and S5, a coarser mesh of k-points may change the gradient by up to a quarter, or by 0.04 × 10²¹ V/m² where it is small.", "At Li the asymmetry comes out as 0.80, with Vzz along b (towards a neighbouring S), and 7Li's coupling and highest NQR line as 0.034 and 0.019 MHz. Only Vzz is given as a value, and it shows only that the gradient is near zero, since in a metal so small a one may be mostly the k-mesh's noise.", "Where the asymmetry is near 1, Vzz's sign and axis say little.", "The remaining notes are on the crystal's structure and ground state.", "The magnetic order is undecided, since the lowest states are too close to rank with confidence."]}, "run_times": {"this_property": ["Our DFT code, r²SCAN single point with electric field gradients, 2 runs (36 atoms, spin-polarised): 12 min (84 k-points) and 13 min (168 k-points) on 16 vCPUs (Intel Xeon)."]}}